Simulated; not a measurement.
{"formula": "MoO3", "space_group": "P2_1/m", "property": "quasiparticle band gap", "method": {"name": "G₀W₀ from r²SCAN, without phonons or spin–orbit coupling, but for the values that name the coupling", "program": "dft", "known_error": "In our tests on 47 oxides of early transition metals, G₀W₀ from r²SCAN was nearly always too wide: by 0.3 eV on average against ten band gaps, and by 1.2 against 37 edges of absorption. With Ti, V or Cr that is probably partly because our basis is incomplete."}, "notes": ["For the gap with spin–orbit coupling, each band edge is moved as the coupling moves it in r²SCAN.", "Excitons absorb light below this gap: by some tens of meV in a covalent semiconductor, by up to several tenths of an eV in an oxide, and by 1 to 4 eV where molecular ions or separate groups, such as NO₂⁻ or VO₄³⁻, hold them.", "The DFT code gives the quasiparticle levels, and our own scripts extrapolate them in plane waves and k-points and interpolate them onto a denser mesh of k-points.", "Coordinates of k are in the reciprocal axes of the conventional cell."], "caution": "The crystal's structure or ground state is in some doubt; see the notes after the results.", "values": {"band_gap_eV": 3.67, "gap_type": "indirect", "valence_top_at": "zone-boundary point k = (0.5, 0.5, 0)", "conduction_bottom_at": "zone-boundary point k = (0, 0, 0.5)", "least_direct_gap_eV": 4.61, "least_direct_gap_at": "zone-boundary point k = (0, 0, 0.5)", "numerical_error_eV": 0.06, "quasiparticle_weight_at_valence_top": 0.73, "quasiparticle_weight_at_conduction_bottom": 0.77, "gap_between_the_same_states_in_r²SCAN_eV": 2.33, "gap_between_the_same_states_with_bare_exchange_eV": 11.8, "band_gap_with_spin_orbit_eV": 3.67, "least_direct_gap_with_spin_orbit_eV": 4.61}, "measured": ["Measured on MoO3 (orthorhombic alpha-MoO3, Pnma): band gap 3.2 eV.", "Measured on MoO3 (orthorhombic layered, Pnma): band gap 3.0 eV.", "Measured on MoO3 (Pnma): optical gap 3.1 eV (commercial sample, approximate, optical absorption edge).", "Measured on MoO3 (orthorhombic alpha-MoO3, Pnma): smallest direct gap 3.2 eV (nanostructure, diffuse reflectance spectroscopy)."], "structure": {"cell": {"a": 3.906, "b": 3.677, "c": 7.076, "beta": 103.56}, "sites": [["Mo", "2e", 0.1672, 0.25, 0.2102], ["O", "2e", 0.2275, 0.25, 0.4517], ["O", "2e", 0.5961, 0.25, 0.1778], ["O", "2e", 0.9438, 0.25, 0.8674]], "relaxed_in": "r²SCAN+rVV10", "starting_structure": "a calculated one from the Materials Project"}, "ground_state": {"method": "r²SCAN+rVV10", "program": "dft", "energy_above_hull_meV_per_atom": 24, "band_gap_eV": 2.33, "magnetic_order": "none"}, "notes_on_the_results": {"notes": ["G₀W₀ starts from r²SCAN without rVV10, whose gap on this structure is 2.33 eV.", "On 72 k-points, with the screening and the empty bands cut off at 100 eV, G₀W₀'s gap is an unconverged 3.53 eV. Extrapolating the mesh, from 36 and 72 points, changes that by −0.01 eV. Extrapolating the basis, by runs with harder PAW files and cutoffs of up to 260 eV on a coarser mesh, and by a remainder that is fitted to higher cutoffs in small cells, changes it by +0.15 eV. The numerical error is about ±0.06 eV, mostly from the basis.", "Spin–orbit coupling changes r²SCAN's gap by under 0.02 eV.", "The remaining notes are on the crystal's structure and ground state.", "The crystal lies 24 meV per atom above another structure of this formula, in space group P2_1/c."]}, "run_times": {"this_property": ["G₀W₀@r²SCAN quasiparticle energies with their ground state, 6 runs (8 atoms): from 9 s (12 k-points, 256 bands, 100 eV screening cutoff) to 61 s (12 k-points, 972 bands, 260 eV screening cutoff) on 4 vCPUs, summing to 2.9 min.", "r²SCAN+rVV10 single point with band energies, 2 runs (8 atoms, 90 k-points): 4 s (bands at 1 k-point) and 6 s (bands at 22 k-points) on 4 vCPUs (AMD EPYC).", "r²SCAN single point, 2 runs (8 atoms): 6 s (90 k-points) and 10 s (384 k-points) on 4 vCPUs (AMD EPYC).", "r²SCAN single point with band energies, 4 runs (8 atoms, 90 k-points): from 6 s (bands at 1 k-point) to 9 s (bands at 180 k-points) on 4 vCPUs (AMD EPYC), summing to 29 s.", "r²SCAN+SOC single point with band energies (8 atoms, 90 k-points, with a search for the band edges over many further k-points): 6 s on 16 vCPUs (AMD EPYC).", "Together these used 17 vCPU-minutes."]}}